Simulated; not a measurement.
{"formula": "YCuSnS3", "space_group": "Cmcm", "property": "orbital make-up of the electronic states", "method": {"name": "r²SCAN, with Löwdin's projections of the states", "program": "our DFT code", "known_error": "In our tests on 61 crystals, our DFT code and VASP agreed within 0.05 eV on a centre and 1 point on a share nine times in ten, but another choice of orbitals often changes a share by 10 to 60% of itself, and typically moves a centre by 0.1 eV, or by 0.3 for an early metal's d and 0.7 for a metal's p."}, "notes": ["Our DFT code projects the states on free atoms' orbitals, made orthogonal by Löwdin's method, and our own script averages over energy, so counts and shares are approximate.", "A shell's centre is the mean energy of the middle 80% of its filled states, over all its element's atoms, and its marks are the means around their 10% and 90% points. Its count includes its share of the bonds, so a formally empty shell has one too.", "Energies are from the valence-band top, and states are counted down to −12 eV, or −17 for Y 4d, Sn 5s, Sn 5p and S 3p. A shell may have gaps between its marks, so its centre is a mean and needn't be a level. Weight in a distant band can pull a mark far out, and the centre too.", "The shares of the highest filled and the lowest empty state are means over any states that are degenerate with them. Those within 0.3 eV can differ, since a flatter band nearby can outweigh that state.", "The rest of the states lies in shells that aren't named, such as most elements' outer s, or in no orbital, as between the atoms. Most metals' empty p shells aren't projected on, so their neighbours' counts and shares take in part of that weight.", "The d shell of Y is wide enough to take in part of the neighbours' states, so its weight in the filled states can be too high.", "These states are calculated without spin–orbit coupling, which would split Sn 5p.", "The remaining notes are on the crystal's structure and ground state.", "r²SCAN puts Cu's and Ag's filled d levels too high, so such a compound's gap is typically 0.6 to 1.1 eV too narrow, and can close."], "values": {"filled_shells": {"Y 4d": {"electrons_per_atom": 1.9, "centre_eV": null, "lower_mark_eV": null, "upper_mark_eV": -1.1}, "Cu 3d": {"electrons_per_atom": 9.7, "centre_eV": -2.14, "lower_mark_eV": -3.8, "upper_mark_eV": -0.8}, "Sn 5s": {"electrons_per_atom": 1.9, "centre_eV": -5.76, "lower_mark_eV": -8.2, "upper_mark_eV": -1.4}, "Sn 5p": {"electrons_per_atom": 1.4, "centre_eV": null, "lower_mark_eV": null, "upper_mark_eV": -1.7}, "S 3p": {"electrons_per_atom": 4.8, "centre_eV": -3.15, "lower_mark_eV": -5.2, "upper_mark_eV": -0.9}}, "shares_within_0.3_eV_of_the_valence_band_top_percent": {"S 3p": 54, "Cu 3d": 30, "Sn 5s": 9, "Y 4d": 3, "Sn 5p": 1, "the rest": 3}, "shares_within_0.3_eV_of_the_conduction_band_bottom_percent": {"Sn 5p": 40, "Y 4d": 32, "S 3p": 11, "Cu 3d": 3, "the rest": 13}, "shares_of_the_highest_filled_state_percent": {"S 3p": 52, "Cu 3d": 30, "Sn 5s": 13, "the rest": 4}, "shares_of_the_lowest_empty_state_percent": {"Sn 5p": 45, "Y 4d": 30, "S 3p": 9, "Cu 3d": 3, "the rest": 13}}, "structure": {"cell": {"a": 3.881, "b": 12.822, "c": 10.235}, "sites": [["Y", "4a", 0, 0, 0], ["Cu", "4c", 0, 0.4719, 0.25], ["Sn", "4c", 0, 0.7569, 0.25], ["S", "4c", 0, 0.0794, 0.25], ["S", "8f", 0, 0.361, 0.0722]], "relaxed_in": "r²SCAN", "starting_structure": "a calculated one from the Open Quantum Materials Database"}, "ground_state": {"method": "r²SCAN", "program": "our DFT code", "energy_above_hull_meV_per_atom": 50, "magnetic_order": "none"}, "notes_on_the_results": {"notes": ["Part of Y 4d lies far down, among the s bands, which pull its lower mark down to −12.4 eV, and can pull its centre too, which comes out at −4.13 eV, so neither is given as a value.", "Part of Sn 5p lies far down, among the s bands, which pull its lower mark down to −13.0 eV, and can pull its centre too, which comes out at −4.91 eV, so neither is given as a value."]}, "run_times": {"this_property": ["Our DFT code, r²SCAN single point with density of states (12 atoms, 147 k-points, 1,350-point k-mesh for the density of states): 28 s on 16 vCPUs (AMD EPYC)."]}}